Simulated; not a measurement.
{"formula": "ScHfIrZn", "space_group": "F-43m", "property": "optical response and colour of a metal", "method": {"name": "r²SCAN", "program": "dft", "known_error": "In our tests on 21 metals, its reflectance near 633 nm missed the measured one by 4 percentage points in the median, but by 19 to 28 in copper, TiN and AuAl₂, and in an earlier test by 38 in VN."}, "notes": ["The spectrum is that of independent particles, without local fields or spin–orbit coupling. The free electrons' damping isn't calculated, but taken as 0.1 eV. The transitions between bands are smeared by 0.1 eV, and their lifetimes, which would smooth peaks and dips, are left out.", "A reflectance is a flat surface's at normal incidence, and the colour is that of its mirror reflection in daylight. They and ε are means over polarisations. The film is free-standing and has that mean ε, and the sunlight is AM1.5G. The sphere is far smaller than the wavelength, and a value for a range is a mean over photon energy. The dip is the lowest clear local minimum from 390 to 750 nm, and its place is only rough.", "The lowest plasmon is taken as the first energy at which ε₁ rises through zero with an ε₂ under 2, or under 5 if that zero is sharp. The strongest peak of energy loss can lie far higher. Over 8 eV ε₁ often grazes zero, so the plasmon can be many eV wide, and another zero could have counted. Its energy hasn't been tested against measurement."], "structure": {"cell": {"a": 6.54}, "sites": [["Sc", "4a", 0, 0, 0], ["Hf", "4b", 0.5, 0.5, 0.5], ["Ir", "4c", 0.25, 0.25, 0.25], ["Zn", "4d", 0.75, 0.75, 0.75]], "relaxed_in": "r²SCAN", "starting_structure": "a calculated one from the Alexandria database"}, "values": {"unscreened_plasma_energy_of_free_electrons_eV": 3.02, "lowest_plasmon_eV": 14.92, "interband_onset_eV": null, "reflectance_percent": {"450 nm": 36, "550 nm": 35, "633 nm": 46, "650 nm": 47}, "permittivity_at_633_nm": {"ε1": -0.59, "ε2": 12}, "dip_in_reflectance": {"wavelength_nm": 520, "reflectance_percent": 33}, "interband_ε2": {"0.5 eV": 50, "0.75 eV": 41, "1 eV": 30, "1.25 eV": 27, "1.5 eV": 26, "2 eV": 11, "3 eV": 12, "5 eV": 13}, "plasmonic_quality_−ε1/ε2_at_633_nm": 0.05, "colour_CIELAB": {"L*": 67, "a*": 10, "b*": 0, "C*": 10}, "sunlight_absorbed_by_an_opaque_piece_percent": 49, "daylight_through_a_10_nm_film_percent": 43, "absorption_of_a_small_sphere_in_water_um2_per_um3": {"400 to 700 nm": 15, "700 to 1350 nm": 6.0}, "mean_interband_ε2_from_800_to_2500_nm": 34}, "ground_state": {"method": "r²SCAN", "program": "dft", "energy_above_hull_meV_per_atom": 49, "magnetic_order": "none"}, "notes_on_the_results": {"notes": ["The mean ε₁ first rises through zero at 0.95 eV, but with an ε₂ of 32 that is too damped to count as a plasmon. The lowest zero that is sharp, or has little loss, is the plasmon at 14.92 eV.", "Up to 8 eV, the mean ε₂ of the transitions between bands has local peaks of 19 at 4.1 eV and 16 at 5.4 eV. It is already over 1 at 0.3 eV, the lowest energy that is looked at, so no onset is given. A clear window, in which it stays under 1 just above the plasmon, is looked for only where the plasmon lies under 5 eV.", "Between 0.5 and 5 eV, a small sphere of it in water absorbs with its most prominent peak at 2.10 eV, where its cross-section for each volume is 19 μm² per μm³ and ε is 1.2 + 9.8i. By 5 eV that cross-section has risen further, to 41. The sphere's plasmon needs ε₁ near −3.5 and a small ε₂."]}, "run_times": {"this_property": ["r²SCAN single point with independent-particle optics (4 atoms, 1,024 k-points, 72 bands, k·p interpolation between the k-points): 29 s on 4 vCPUs (AMD EPYC)."]}}